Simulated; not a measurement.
{"formula": "C8H4O4Sn", "space_group": "C2", "property": "second-order optical susceptibility", "method": {"name": "r²SCAN perturbation theory to third order, for the electrons at low frequency with the ions held, on the structure from r²SCAN+rVV10", "program": "The DFT code, with our own scripts for the figures over directions", "known_error": "In our tests on 17 crystals with gaps over 1.5 eV in r²SCAN, a main entry was typically 15% from the one measured with infrared light and at worst 3 times it, in NaNO₂, and small entries were far rougher."}, "notes": ["The response has local fields but no excitons, and keeps r²SCAN's own gap, which is about 2.7 eV on its k-mesh, though a mesh can miss the band edges.", "d is half of χ⁽²⁾, in Voigt's notation with x along a, y along b and z normal to both. Symmetry, and Kleinman's at low frequency, gives the entries that aren't listed, and all change sign in the inverted crystal.", "A powder's d is Kurtz and Perry's root mean square over orientations, which ignores phase matching. The largest d is a size, without its sign.", "Miller's ratio is the powder's d over the cube of the mean linear susceptibility.", "The groups that contain hydrogen are held in one orientation here. In a real crystal such groups often turn or are disordered, which can average their share of the effect away.", "Where a cation has a lone pair, as Pb, Bi and Sn can, r²SCAN can greatly overstate the polar distortion, as it did in PbTiO₃ and Sn₂P₂S₆.", "The values leave out spin–orbit coupling.", "The remaining notes are on the crystal's structure and ground state.", "The gap in r²SCAN+rVV10 is typically 20 to 30% too narrow, by our tests."], "values": {"powder_d_pm_per_V": 2.39, "largest_d_with_pump_and_harmonic_polarised_alike_pm_per_V": 3.99, "light_polarised_for_that_d": "at θ = 48° from z and φ = 77° from x", "d_pm_per_V": {"d22": 3.03, "d23": 2.48, "d16": -1.25, "d14": 1.04}, "refractive_indices_for_light_polarised": {"along b": 1.744, "at θ = 17° from z and φ = 180° from x": 1.763, "at θ = 73° from z and φ = 0° from x": 1.98}, "miller_ratio_pm_per_V": 0.183}, "structure": {"cell": {"a": 14.114, "b": 4.783, "c": 12.671, "beta": 118.56}, "sites": [["Sn", "4c", 0.1362, -0.0147, 0.045], ["H", "4c", 0.0849, 0.0389, 0.6417], ["H", "4c", 0.0999, 0.2273, 0.473], ["H", "4c", 0.2079, 0.6442, 0.296], ["H", "4c", 0.247, 0.0349, 0.4395], ["C", "4c", 0.0199, 0.3993, 0.1557], ["C", "4c", 0.02, 0.9506, 0.6536], ["C", "4c", 0.0401, 0.6277, 0.244], ["C", "4c", 0.0428, 0.739, 0.7377], ["C", "4c", 0.0839, 0.057, 0.4101], ["C", "4c", 0.1445, 0.7332, 0.3102], ["C", "4c", 0.1572, 0.6424, 0.8043], ["C", "4c", 0.1663, 0.9492, 0.3916], ["O", "4c", 0.0736, 0.2927, 0.8946], ["O", "4c", 0.0969, 0.3326, 0.1366], ["O", "4c", 0.1935, 0.4832, 0.7549], ["O", "4c", 0.2189, 0.742, 0.9101]], "relaxed_in": "r²SCAN+rVV10", "starting_structure": "a measured one from the Crystallography Open Database"}, "ground_state": {"method": "r²SCAN+rVV10", "program": "dft", "energy_above_hull_meV_per_atom": 233, "magnetic_order": "none"}, "run_times": {"this_property": ["r²SCAN DFPT Raman tensors and χ⁽²⁾ with their ground state (34 atoms, 50 k-points, further k-points of its own for the field's response): 2.4 min on 16 vCPUs (AMD EPYC)."]}}